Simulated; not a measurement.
{"formula": "Ba2LaZnSe5", "space_group": "Cmc2_1", "property": "relaxed structure and formation energy", "method": {"name": "r²SCAN+rVV10", "program": "dft", "known_error": "On compounds with a large volume per atom in our tests, it missed measured formation enthalpies by 0.06 eV per atom and volumes by 1.7% on average. Its competing phases and elements may have used any of our builds. Put on one zero, their energies agreed within 0.13 meV per atom in nine of ten, but about one magnetic run in fifty ended in another state."}, "notes": ["The hull is built from a list of measured and predicted phases of these elements, in the same method. Most of those were relaxed by a learned potential and then loosely by DFT, which in a few left the potential's cell as it was.", "A label such as Ba1 counts that element's sites, in the structure's order.", "The formation energy is relative to bcc Ba, double hcp La, hcp Zn and trigonal Se.", "Our list of phases has no other structure of this formula, so none was compared.", "Its gap is called direct or indirect in the zone of the magnetic cell, which is twice as large as the crystal's primitive cell and folds its bands.", "Where the moments lie on non-metals, the gap in r²SCAN+rVV10 can be far narrower than a hybrid functional's.", "r²SCAN+rVV10 can choose the wrong magnetic order, or give one to a crystal that really has none."], "caution": "Some of these results are doubtful; see the notes after them.", "values": {"formation_energy_eV_per_atom": -1.838, "energy_above_hull_meV_per_atom": 102, "cohesive_energy_eV_per_atom": 4.49, "band_gap_eV": 0.46, "gap_is_direct": false, "least_direct_gap_eV": 0.53, "density_g_per_cm3": 5.42, "volume_Å3_per_atom": 29.77, "magnetic_order": "antiferromagnetic", "kind_of_order_is_decided_in_this_method": false, "net_moment_μB_per_formula_unit": 0.0, "dimensions_of_bonding": 3, "is_polar": true, "nearest_neighbours_Å": {"Zn–Se": 2.45, "La–Se": 2.87, "Ba–Se": 3.25}, "neighbours": {"Ba1": "8 Se at 3.25 to 3.69 Å", "Ba2": "8 Se at 3.25 to 3.48 Å", "La": "6 Se at 2.87 to 3.06 Å [LaSe₆ octahedron, angles 84 to 97°]", "Zn": "4 Se (1 at 2.45, 2 at 2.52 and 1 at 2.53 Å) [ZnSe₄ tetrahedron, angles 99 to 122°]", "Se1": "2 Zn at 2.52 Å (122° apart), 1 La at 2.99 Å and 2 Ba at 3.30 and 3.38 Å", "Se2": "2 La at 3.03 Å, 1 Se at 3.06 Å and 3 Ba (2 at 3.33 and 1 at 3.69 Å)", "Se3": "1 Zn at 2.53 Å, 2 La at 3.06 Å and 3 Ba (2 at 3.45 and 1 at 3.48 Å)", "Se4": "1 La at 2.87 Å and 4 Ba at 3.25 Å", "Se5": "1 Zn at 2.45 Å, 1 Se at 3.06 Å and 4 Ba (2 at 3.34 and 2 at 3.35 Å)"}, "shortest_distances_of_other_pairs_Å": {"La–Zn": 3.69, "Ba–Zn": 3.85}, "lowest_mixture_of_other_formulas": [{"formula": "Ba2ZnSe3", "space_group": "Pnma", "share_of_atoms": 0.667, "formation_energy_eV_per_atom": -1.89, "structure_is_from": "the Materials Project"}, {"formula": "LaSe2", "space_group": "P2_1/c", "share_of_atoms": 0.333, "formation_energy_eV_per_atom": -2.043, "structure_is_from": "the Materials Project"}], "energy_above_that_mixture_meV_per_atom": 102}, "structure": {"cell": {"a": 4.4, "b": 17.958, "c": 13.562}, "sites": [["Ba", "4a", 0, 0.1124, 0], ["Ba", "4a", 0, 0.1358, 0.3352], ["La", "4a", 0, 0.176, 0.6628], ["Zn", "4a", 0, 0.4659, 0.2734], ["Se", "4a", 0, 0.0107, 0.6883], ["Se", "4a", 0, 0.3175, 0.0094], ["Se", "4a", 0, 0.3292, 0.32], ["Se", "4a", 0, 0.336, 0.6626], ["Se", "4a", 0, 0.4797, 0.9392]], "relaxed_in": "r²SCAN+rVV10", "before_relaxation": {"source": "a calculated one from the Alexandria database", "space_group": "Cmc2_1", "cell": {"a": 4.442, "b": 18.227, "c": 13.764}, "sites": [["Ba", "4a", 0, 0.1132, 0], ["Ba", "4a", 0, 0.1338, 0.3349], ["La", "4a", 0, 0.1761, 0.6625], ["Zn", "4a", 0, 0.4644, 0.271], ["Se", "4a", 0, 0.0118, 0.6851], ["Se", "4a", 0, 0.3202, 0.0112], ["Se", "4a", 0, 0.3286, 0.3178], ["Se", "4a", 0, 0.3348, 0.6622], ["Se", "4a", 0, 0.4815, 0.936]]}}, "notes_on_the_results": {"notes": ["DFT reaches this structure both by itself and after a learned potential has taken the relaxation's first steps. No distortion of lower symmetry was looked for, except any that an order of spins or orbitals brings, so the crystal may be unstable against one.", "Through its 8 Se, Ba1 shares faces with 3 Ba, edges with 3 Ba, 3 La and 2 Zn, and corners with 4 Ba, 3 La and 2 Zn. Through its 8 Se, Ba2 shares faces with 3 Ba, edges with 3 Ba, 3 La and 2 Zn, and corners with 4 Ba, 3 La and 1 Zn. Through its 6 Se, La shares edges with 6 Ba, 2 La and 2 Zn, and corners with 6 Ba. Through its 4 Se, Zn shares edges with 4 Ba and 2 La, and corners with 3 Ba and 2 Zn (Zn–Se–Zn 122°).", "The magnetic order is undecided, since the lowest states are too close to rank with confidence.", "The gap depends on the order: in r²SCAN+rVV10 and on the same k-points, another state, with a net moment of 1.0 μB per formula unit, has a gap that is 0.22 eV narrower."]}, "run_times": {"relaxation_and_ground_state": ["The learned potential PET-MAD, first guess at the structure, which DFT may not use (18 atoms): 13 s on 4 vCPUs (AMD EPYC).", "r²SCAN+rVV10 single point, 8 runs (18 atoms): from 16 s (24 k-points, light settings) to 71 s (20 k-points, spin-polarised) on 4 vCPUs (AMD EPYC), summing to 5.2 min.", "r²SCAN+rVV10 single point, 30 runs: from 8 s (18 atoms, 80 k-points, light settings) to 64 s (36 atoms, 48 k-points, spin-polarised) on 16 vCPUs, summing to 12 min.", "r²SCAN+rVV10 relaxation, 4 runs (18 atoms): from 27 s (20 k-points, spin-polarised, 5 steps) to 81 s (96 k-points, spin-polarised, 6 steps) on 16 vCPUs (AMD EPYC), summing to 3.0 min.", "r²SCAN+rVV10 single point with band energies, 2 runs (36 atoms, 48 k-points, spin-polarised): 1.7 min (bands at 20 k-points) and 3.3 min (bands at 64 k-points) on 16 vCPUs (AMD EPYC).", "Together these used 5.7 vCPU-hours."]}}